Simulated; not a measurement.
{"formula": "Ag2Zn2Ga3", "space_group": "C2/m", "property": "relaxed structure and formation energy", "method": {"name": "r²SCAN", "program": "dft", "known_error": "On alloys and other crystals with few anions or none in our tests, it missed measured formation enthalpies by 0.05 eV per atom and volumes by 1.5% on average. Its competing phases and elements may have used any of our builds. Put on one zero, their energies agreed within 0.13 meV per atom in nine of ten, but about one magnetic run in fifty ended in another state."}, "notes": ["DFT took every step of the relaxation. No distortion of lower symmetry was looked for, except any that an order of spins or orbitals brings, so the crystal may be unstable against one.", "The hull is built from a list of measured and predicted phases of these elements, in the same method. Most of those were relaxed by a learned potential and then loosely by DFT, which in a few left the potential's cell as it was.", "In our tests the cohesive energies of 22 transition metals missed by 0.4 eV per atom on average, and a compound carries its elements' errors in proportion.", "The states at the Fermi level are averaged over about 0.1 eV.", "A label such as Ga1 counts that element's sites, in the structure's order.", "The formation energy is relative to fcc Ag, hcp Zn and α-Ga.", "Our list of phases has no other structure of this formula, so none was compared."], "caution": "Some of these results are doubtful; see the notes after them.", "structure": {"cell": {"a": 8.588, "b": 3.92, "c": 6.948, "beta": 88.53}, "sites": [["Ag", "4i", 0.2889, 0, 0.8453], ["Zn", "4i", 0.418, 0, 0.2665], ["Ga", "2a", 0, 0, 0], ["Ga", "4i", 0.1423, 0, 0.4375]], "relaxed_in": "r²SCAN", "before_relaxation": {"source": "a calculated one from the Alexandria database", "space_group": "C2/m", "cell": {"a": 8.943, "b": 3.944, "c": 6.85, "beta": 91.74}, "sites": [["Ag", "4i", 0.2844, 0, 0.8462], ["Zn", "4i", 0.4271, 0, 0.2787], ["Ga", "2a", 0, 0, 0], ["Ga", "4i", 0.1418, 0, 0.437]]}}, "values": {"formation_energy_eV_per_atom": 0.071, "energy_above_hull_meV_per_atom": 100, "cohesive_energy_eV_per_atom": 2.39, "band_gap_eV": 0.0, "states_at_fermi_level_per_eV_per_atom": 0.26, "unenhanced_sommerfeld_coefficient_mJ_per_K2_per_mol_of_atoms": 0.61, "density_g_per_cm3": 7.89, "volume_Å3_per_atom": 16.7, "magnetic_order": "none", "dimensions_of_bonding": 3, "is_polar": false, "nearest_neighbours_Å": {"Ga–Ga": 2.57, "Ag–Zn": 2.61, "Ag–Ga": 2.68}, "neighbours": {"Ag": "4 Zn (1 at 2.61, 2 at 2.77 and 1 at 3.16 Å), 6 Ga at 2.68 to 3.13 Å and 2 Ag at 2.97 Å [cuboctahedron]", "Zn": "4 Ag (1 at 2.61, 2 at 2.77 and 1 at 3.16 Å) and 7 Ga at 2.62 to 3.01 Å", "Ga1": "6 Ag (2 at 2.68 and 4 at 2.90 Å), 4 Zn at 2.77 Å and 2 Ga at 3.31 Å [cuboctahedron]", "Ga2": "4 Ga (1 at 2.57, 2 at 2.85 and 1 at 3.31 Å), 5 Zn (1 at 2.62, 2 at 2.88 and 2 at 3.01 Å) and 3 Ag (2 at 2.83 and 1 at 3.13 Å) [distorted cuboctahedron]"}, "shortest_distances_of_other_pairs_Å": {"Zn–Zn": 3.57}, "lowest_mixture_of_other_formulas": [{"formula": "Ag6Zn7", "space_group": "R-3m", "share_of_atoms": 0.506, "formation_energy_eV_per_atom": -0.052, "structure_is_from": "Alexandria"}, {"formula": "Ga", "share_of_atoms": 0.416}, {"formula": "Ag4ZnGa", "space_group": "Pnma", "share_of_atoms": 0.078, "formation_energy_eV_per_atom": -0.036, "structure_is_from": "Alexandria"}], "energy_above_that_mixture_meV_per_atom": 100}, "notes_on_the_results": {"notes": ["Started from a learned potential's guess instead, DFT relaxes the crystal into another form, which isn't clearly lower.", "No lower state came from starting with parallel spins."]}, "run_times": {"relaxation_and_ground_state": ["The learned potential PET-MAD, first guess at the structure, which DFT may not use (7 atoms): 14 s on 4 vCPUs (Intel Xeon).", "r²SCAN single point, 8 runs (7 atoms): from 10 s (288 k-points, light settings) to 21 s (288 k-points, spin-polarised, light settings) on 4 vCPUs (AMD EPYC), summing to 2.0 min.", "r²SCAN single point, 2 runs (7 atoms, 800 k-points): 8 to 10 s each on 16 vCPUs (AMD EPYC).", "r²SCAN relaxation, 5 runs (7 atoms): from 13 s (360 k-points, 8 steps) to 38 s (800 k-points, 15 steps) on 16 vCPUs (AMD EPYC), summing to 98 s.", "r²SCAN relaxation (7 atoms, 120 k-points, 8 steps): 20 s on 4 vCPUs (AMD EPYC).", "r²SCAN single point with band energies (7 atoms, 360 k-points, bands at 533 k-points): 14 s on 16 vCPUs (AMD EPYC).", "Together these used 45 vCPU-minutes."]}}